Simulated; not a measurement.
{"formula": "SmPO4", "space_group": "P2_1/c", "property": "relaxed structure and ground state", "method": {"name": "revPBE", "program": "our DFT code", "in_general": "The crystal is relaxed with density functional theory in our DFT code, a plane-wave PAW code, using revPBE, a GGA functional, with spin. DFT starts from a learned potential's guess (PET-MAD or PET-OMat) where that lies near the starting structure, and from the starting structure too where the guess goes far. A few collinear magnetic orders are tried wherever a moment survives, and the relaxation keeps the starting symmetry unless such an order lowers it. All this is at 0 K, for perfectly ordered crystals, without zero-point energy, spin–orbit coupling, a Hubbard U or long-range dispersion forces.", "caveats": ["Holding 4f in the core can leave false steps in formation energy against La and Lu, which keep it in the valence. We haven't measured them in revPBE. A frozen 4f shell overstates the lanthanides' contraction. In our r²SCAN tests against measured cells, insulators' volumes were typically 2% too large with Pr or Nd and 1 to 2% too small with Dy to Tm, against 0.5% too large with Y, La or Lu.", "Our PAW files hold the 4f electrons of Sm in the core, as those of a trivalent ion, so its 4f moments and levels are left out unless a method treats that shell by name."]}, "notes": ["Sm is calculated as trivalent, with its 4f electrons held in the core, so their moment and levels are left out. Its PAW file is pslibrary's, regenerated by Quantum ESPRESSO 7.5's atomic code with an added f projector that was set by agreement with VASP.", "Holding 4f in the core can leave false steps in formation energy against La and Lu, which keep it in the valence. We haven't measured them in revPBE. A frozen 4f shell overstates the lanthanides' contraction. In our r²SCAN tests against measured cells, insulators' volumes were typically 2% too large with Pr or Nd and 1 to 2% too small with Dy to Tm, against 0.5% too large with Y, La or Lu."], "values": {"volume_Å3_per_atom": 12.57, "density_g_per_cm3": 5.4, "formation_energy_eV_per_atom": -2.8, "band_gap_eV": 5.75, "least_direct_gap_eV": 5.78, "magnetic_order_without_4f_moments": "none"}, "structure": {"cell": {"a": 6.434, "b": 7.025, "c": 8.184, "beta": 125.37}, "sites": [["Sm", "4e", 0.193, 0.1547, 0.2877], ["P", "4e", 0.3078, 0.6594, 0.1981], ["O", "4e", 0.1185, 0.6681, 0.6188], ["O", "4e", 0.1827, 0.5026, 0.2493], ["O", "4e", 0.3432, 0.5982, 0.0324], ["O", "4e", 0.4149, 0.2078, 0.1239]], "relaxed_in": "revPBE", "starting_structure": "a measured one from the Crystallography Open Database", "before_relaxation": {"space_group": "P2_1/c", "cell": {"a": 6.365, "b": 6.888, "c": 8.049, "beta": 126.3}, "sites": [["Sm", "4e", 0.1834, 0.1564, 0.2815], ["P", "4e", 0.3096, 0.6618, 0.1966], ["O", "4e", 0.1186, 0.6659, 0.6178], ["O", "4e", 0.1906, 0.502, 0.2501], ["O", "4e", 0.3354, 0.6025, 0.0252], ["O", "4e", 0.4104, 0.2125, 0.1217]]}}, "measured": ["Measured at an unlisted temperature: a = 6.365 Å, b = 6.888 Å, c = 8.049 Å and β = 126.30° (Ni et al., American Mineralogist 80, 21, 1995; COD 9001651). The relaxed volume is 6.1% larger. In the measured cell, the relaxed fractional coordinates put every atom within 0.06 Å of its measured place."], "notes_on_the_results": {"notes": ["Relaxed SmPO₄: space group P2_1/c, 24 atoms in the primitive cell, 12.57 Å³ per atom, 5.40 g/cm³", "Neighbours: Sm has 9 O at 2.42 to 2.82 Å [1 more O at 3.36 Å]. P has 4 O (1 at 1.55, 2 at 1.56 and 1 at 1.57 Å). O1 has 1 P at 1.57 Å and 3 Sm (1 at 2.55, 1 at 2.72 and 1 at 2.82 Å). O2 has 1 P at 1.56 Å and 2 Sm at 2.46 and 2.50 Å. O3 has 1 P at 1.56 Å and 2 Sm at 2.42 and 2.48 Å. O4 has 1 P at 1.55 Å and 2 Sm at 2.45 and 2.49 Å. The shortest Sm–P distance is 3.15 Å.", "Formation energy: −2.800 eV per atom, from rhombohedral Sm (space group R-3m), black P (space group Cmce; measured enthalpies start from red P or else from white P, which lies higher) and O₂ molecules.", "Magnetism: no moments survive from a start with parallel spins. Sm's 4f moment is left out, since its 4f electrons are held in the core.", "Band gap (revPBE): 5.75 eV, indirect, from the zone-boundary point k = (0.5, 0, 0) to Γ. The least direct gap is 5.78 eV, at Γ. Here k is in the reciprocal axes of the conventional cell."]}, "run_times": {"this_calculation": ["The learned potential PET-OMat, first guess at the structure, which DFT may not use (24 atoms): 10 s on 4 vCPUs (AMD EPYC).", "Our DFT code, revPBE single point, 2 runs (24 atoms): 20 s (126 k-points) and 21 s (36 k-points, spin-polarised) on 4 vCPUs (AMD EPYC).", "Our DFT code, revPBE relaxation (24 atoms, 36 k-points, 8 steps): 27 s on 16 vCPUs (Intel Xeon).", "Our DFT code, revPBE single point with band energies (24 atoms, 36 k-points, bands at 89 k-points): 15 s on 16 vCPUs (Intel Xeon).", "Our DFT code, revPBE single point with band energies (24 atoms, 36 k-points, bands at 21 k-points): 13 s on 4 vCPUs (AMD EPYC).", "Together these used 15 vCPU-minutes."]}}